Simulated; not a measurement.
{"formula": "In2TeSe", "space_group": "P-6m2", "property": "phonon spectrum", "method": {"name": "harmonic phonons by finite displacements in r²SCAN+rVV10", "program": "The DFT code for the forces and phonopy 4.13 for the interpolation, with our own scripts for the force constants and sums", "known_error": "In our tests of r²SCAN on insulators without moments, the highest optical frequency at Γ, without any longitudinal shift, was typically 1.3% from the measured one (91 crystals) and the entropy at 298 K 1.2% (62), with nine in ten within about 6 and 4%, but one soft polar mode was 30% too low."}, "notes": ["The force constants are from frozen waves at 8 distinct wavevectors, on a superlattice that is at least 14 Å across.", "The LO–TO splitting is from Born charges and ε∞ found by perturbation theory with r²SCAN.", "The sums over the modes are given whether or not the crystal survives to each temperature, and leave out anharmonicity and thermal expansion.", "An instability between the calculated wavevectors could be missed, as could a weak one to a uniform strain.", "The Debye temperature is that of a Debye spectrum with the same mean frequency, and can lie far from the usual one, which rests on the sound waves.", "The dispersion's lines are in the reciprocal axes of the conventional cell, and run from Γ up to the wave that doubles the primitive cell. A point with * is interpolated, which is least sure for the lowest branches, and can make a real mode imaginary. At ζ = 0 the longitudinal modes have their shift for that direction.", "The values leave out spin–orbit coupling."], "caution": "The crystal's structure or ground state is in some doubt; see the notes after the results.", "values": {"has_imaginary_modes": false, "highest_frequency_cm-1": 215, "optical_frequencies_at_gamma_cm-1": [18, 18, 30, 33, 33, 38, 38, 91, 107, 145, 145, 149, 149, 164, 164, 168, 168, 169, 179, 213, 215], "frequencies_at_zone_boundary_cm-1": {"A": [12, 12, 12, 12, 20, 22, 34, 34, 38, 38, 92, 106, 145, 145, 149, 149, 164, 164, 168, 168, 173, 182, 213, 215], "M": [35, 43, 44, 50, 50, 50, 59, 64, 75, 92, 109, 129, 149, 153, 160, 163, 165, 167, 167, 171, 177, 178, 211, 215], "L": [35, 43, 43, 48, 50, 50, 59, 64, 75, 91, 110, 129, 149, 153, 160, 163, 165, 166, 167, 171, 177, 178, 211, 215]}, "dispersion_cm-1": {"(ζ, 0, 0)": {"ζ = 0": [0, 0, 0, 18, 18, 30, 33, 33, 38, 38, 91, 107, 145, 145, 149, 155, 164, 164, 168, 169, 179, 191, 213, 215], "ζ = 1/8*": [13, 23, 29, 29, 35, 37, 40, 46, 49, 54, 89, 105, 146, 148, 150, 159, 162, 164, 166, 169, 182, 192, 212, 213], "ζ = 1/4*": [28, 36, 37, 43, 49, 50, 57, 59, 67, 77, 92, 108, 147, 148, 152, 152, 164, 165, 168, 169, 186, 190, 210, 213], "ζ = 3/8*": [37, 39, 47, 47, 49, 51, 61, 63, 74, 88, 104, 122, 148, 153, 153, 159, 163, 167, 168, 168, 182, 184, 210, 215], "ζ = 1/2": [35, 43, 44, 50, 50, 50, 59, 64, 75, 92, 109, 129, 149, 153, 160, 163, 165, 167, 167, 171, 177, 178, 211, 215]}, "(ζ, ζ, 0)": {"ζ = 0": [0, 0, 0, 18, 18, 30, 33, 33, 38, 38, 91, 107, 145, 145, 149, 155, 164, 164, 168, 169, 179, 191, 213, 215], "ζ = 1/6": [31, 40, 46, 47, 51, 57, 59, 63, 68, 80, 93, 110, 147, 149, 152, 153, 164, 165, 168, 169, 186, 190, 209, 212], "ζ = 1/4*": [39, 40, 48, 55, 59, 67, 67, 72, 77, 89, 101, 122, 150, 156, 158, 159, 163, 165, 166, 171, 180, 181, 208, 212], "ζ = 1/3": [35, 41, 51, 51, 67, 72, 76, 76, 87, 89, 103, 125, 153, 158, 158, 161, 162, 163, 168, 172, 175, 178, 208, 211], "ζ = 1/2": [35, 43, 44, 50, 50, 50, 59, 64, 75, 92, 109, 129, 149, 153, 160, 163, 165, 167, 167, 171, 177, 178, 211, 215]}, "(0, 0, ζ)": {"ζ = 0": [0, 0, 0, 18, 18, 31, 33, 33, 38, 38, 91, 107, 145, 145, 149, 149, 164, 164, 168, 168, 172, 181, 213, 215], "ζ = 1/8*": [3, 3, 6, 18, 18, 30, 33, 33, 38, 38, 91, 107, 145, 145, 149, 149, 164, 164, 168, 168, 172, 181, 213, 215], "ζ = 1/4*": [6, 6, 11, 16, 16, 28, 33, 33, 38, 38, 91, 107, 145, 145, 149, 149, 164, 164, 168, 168, 173, 181, 213, 215], "ζ = 3/8*": [9, 9, 14, 14, 16, 25, 34, 34, 38, 38, 91, 106, 145, 145, 149, 149, 164, 164, 168, 168, 173, 182, 213, 215], "ζ = 1/2": [12, 12, 12, 12, 20, 22, 34, 34, 38, 38, 92, 106, 145, 145, 149, 149, 164, 164, 168, 168, 173, 182, 213, 215]}}, "density_of_states": {"bin_width_cm-1": 20, "percent_of_modes": [1, 8, 18, 11, 5, 4, 2, 15, 21, 6, 8]}, "mean_frequency_cm-1": 118, "mean_frequency_by_element_cm-1": {"In": 115, "Te": 107, "Se": 134}, "debye_temperature_of_the_mean_frequency_K": 226, "widest_gap_cm-1": 16, "branch_groups": [{"branches": 12, "range_cm-1": [0, 129], "kinetic_energy_percent": {"In": 52, "Te": 27, "Se": 21}}, {"branches": 10, "range_cm-1": [145, 193], "kinetic_energy_percent": {"In": 42, "Se": 32, "Te": 26}}, {"branches": 2, "range_cm-1": [208, 215], "kinetic_energy_percent": {"In": 74, "Se": 17}}], "zero_point_energy_meV_per_atom": 21.9, "vibrational_free_energy_meV_per_atom": {"50 K": 20, "100 K": 13, "200 K": -15, "298 K": -55, "600 K": -222, "1000 K": -502}, "vibrational_entropy_J_per_K_mol_atoms": {"50 K": 8.4, "100 K": 19.3, "200 K": 34.2, "298 K": 43.7, "600 K": 60.8, "1000 K": 73.5}, "isochoric_heat_capacity_J_per_K_mol_atoms": {"50 K": 11.7, "100 K": 19.2, "200 K": 23.2, "298 K": 24.1, "600 K": 24.7, "1000 K": 24.9}, "isochoric_specific_heat_at_298_K_J_per_g_K": 0.221, "mean_on_site_force_constant_N_per_m": {"In": 116, "Te": 108, "Se": 97}, "rms_displacement_along_one_axis_at_298_K_Å": {"In": 0.131, "Te": 0.129, "Se": 0.122}, "rms_displacement_along_one_axis_at_0_K_Å": {"In": 0.044, "Te": 0.042, "Se": 0.046}, "rms_displacement_by_axis_at_298_K_Å": {"In": {"c": 0.145, "perpendicular to c": 0.124}, "Te": {"c": 0.149, "perpendicular to c": 0.117}, "Se": {"c": 0.138, "perpendicular to c": 0.113}}}, "structure": {"cell": {"a": 4.169, "c": 17.249}, "sites": [["In", "2g", 0, 0, 0.0803], ["In", "2h", "1/3", "2/3", 0.419], ["Te", "2i", "2/3", "1/3", 0.1647], ["Se", "2g", 0, 0, 0.3504]], "relaxed_in": "r²SCAN+rVV10", "starting_structure": "a calculated one, made by putting other elements into a structure from the Materials Project or the Crystallography Open Database and relaxing it with the learned potential PET-OMat"}, "ground_state": {"method": "r²SCAN+rVV10", "program": "dft", "energy_above_hull_meV_per_atom": 19, "magnetic_order": "none"}, "notes_on_the_results": {"notes": ["The optical frequencies at Γ are without the shift of the longitudinal modes, which takes none above the highest.", "The zone's boundary is listed only where a wave doubles the cell. The softest mode there has 52% of its kinetic energy on Te and 48% on In, and moves the atoms mostly perpendicular to c.", "The remaining notes are on the crystal's structure and ground state.", "In r²SCAN+rVV10, a gap as narrow as this crystal's is often half the real one, or less."]}, "run_times": {"this_property": ["r²SCAN+rVV10 single point (8 atoms, 432 k-points): 28 s on 4 vCPUs (AMD EPYC).", "r²SCAN+rVV10 single point, 49 runs: from 25 s (8 atoms, 432 k-points) to 5.8 min (48 atoms, 72 k-points) on 16 vCPUs, summing to 90 min.", "r²SCAN DFPT permittivity and Born charges with their ground state (8 atoms, 243 k-points, further k-points of its own for the field's response): 10 min on 4 vCPUs (AMD EPYC 7R43).", "phonopy, phonon spectrum and thermal properties from given force constants (8 atoms): 3 s on 4 vCPUs (AMD EPYC).", "phonopy, phonon density of states from given force constants (8 atoms): 2 s on 4 vCPUs (AMD EPYC).", "phonopy, phonon dispersion from given force constants (8 atoms): 2 s on 4 vCPUs (AMD EPYC).", "Together these used 25 vCPU-hours."]}}